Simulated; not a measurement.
{"formula": "Sc6CoAg2", "space_group": "Amm2", "property": "magnetic ground state among collinear orders", "method": {"name": "r²SCAN", "program": "dft", "known_error": "On metals of V to Ni other than oxides and halides in our tests, it told rightly whether a magnet has a net moment or is an antiferromagnet in 82 of 96, made strong magnets' net moments 14% too large on average, and gave moments to 13 of 22 that have no magnetic order. Its competing phases and elements may have used any of our builds. Put on one zero, their energies agreed within 0.13 meV per atom in nine of ten, but about one magnetic run in fifty ended in another state."}, "notes": ["The moments are spins alone, and a site's is that within a sphere whose radius is about 0.4 of its atom's shortest bond.", "A label such as Sc1 counts that element's sites, in the structure's order.", "The polarisation is averaged over about 0.1 eV.", "Moments that are too large can reverse the polarisation's sign, as they do in iron.", "r²SCAN puts the magnetic metals Cr, Fe and Co too low in energy beside many of their compounds, so one that has been made can seem unstable, most of all where that element is among its competing phases.", "In our tests r²SCAN made most magnetic metals' net moments too large, a few by over half. A weak moment can be several times too large, and even a large one may not be real."], "caution": "Some of these results are doubtful; see the notes after them.", "values": {"magnetic_order": "ferrimagnetic", "kind_of_order_is_decided_in_this_method": true, "net_moment_μB_per_formula_unit": 2.0, "magnetisation_T": 0.12, "site_moments_μB": {"Sc1": 0.12, "Sc2": 0.29, "Sc3": 0.23, "Sc4": 0.16, "Co": -0.51}, "spin_polarisation_at_fermi_level_percent": 8, "list_of_orders": [{"order": "the ground state's order (spins opposed in all of the Co–Sc2 pairs at 2.65 Å)", "energy_meV_per_magnetic_atom": 0}, {"order": "spins opposed in all of the Co–Sc2 pairs at 2.65 Å and all of the Co–Sc1 pairs at 2.77 Å (0.1 μB on Co)", "energy_meV_per_magnetic_atom": 13.5}, {"order": "spins opposed in all of the Co–Sc1 pairs at 2.77 Å (0.2 μB on only 1/4 of the Sc and 0.2 μB on Co)", "energy_meV_per_magnetic_atom": 66}]}, "structure": {"cell": {"a": 3.424, "b": 14.384, "c": 7.647}, "sites": [["Sc", "2a", 0, 0, 0], ["Sc", "2b", 0.5, 0, 0.3746], ["Sc", "4d", 0, 0.1947, 0.383], ["Sc", "4e", 0.5, 0.1237, 0.7139], ["Co", "2a", 0, 0, 0.6384], ["Ag", "4e", 0.5, 0.1671, 0.0862]], "relaxed_in": "r²SCAN", "starting_structure": "a calculated one from the Alexandria database"}, "ground_state": {"method": "r²SCAN", "program": "dft", "energy_above_hull_meV_per_atom": 63}, "notes_on_the_results": {"notes": ["By their coarse meshes of k-points, the list's energies can be several meV off.", "Spins are opposed in all of the Co–Sc2 pairs at 2.65 Å and in none of the Co–Co pairs at 3.42 Å.", "This is the lowest state found from 15 collinear starts. The list's distances and energies, per magnetic atom, are from rougher runs with fewer k-points, on the structure relaxed from parallel spins. Some spins of a parallel start turned over by themselves, so there is no relaxed parallel state to compare with. The list leaves out the state without moments, which lies at +92. The atoms that count as magnetic here are 1/6 of the Sc and all of the Co."]}}